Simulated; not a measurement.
{"formula": "Mg4Rh2CuAu", "space_group": "R-3m", "property": "Bader charges", "method": {"name": "r²SCAN, with Bader's analysis of the density", "program": "our DFT code", "known_error": "In our tests on over 100 crystals, our DFT code's and VASP's mean charges of an element differed by 0.01 e in the median, and by about 0.3 e at most, in perchlorates, where our DFT code's match a calculation with all the electrons."}, "notes": ["A Bader charge is not an oxidation state: in a salt it's usually smaller, and in an alloy it also counts how the atoms share the space.", "Our own script averages the atoms' charges, and gives any maximum of the density on a bond between two like atoms of a non-metal or metalloid to those atoms.", "Electrons between the atoms, as in an electride, count as an atom's unless the density has a maximum there.", "The values leave out spin–orbit coupling."], "structure": {"cell": {"a": 4.425, "c": 21.698}, "sites": [["Mg", "6c", 0, 0, 0.1229], ["Mg", "6c", 0, 0, 0.3732], ["Rh", "6c", 0, 0, 0.2505], ["Cu", "3a", 0, 0, 0], ["Au", "3b", 0, 0, 0.5]], "relaxed_in": "r²SCAN", "starting_structure": "a calculated one from the Alexandria database"}, "values": {"mean_charges_e": {"Mg": 1.59, "Rh": -1.79, "Cu": -1.04, "Au": -1.73}, "mean_basin_volumes_Å3": {"Mg": 5.3, "Rh": 26.8, "Cu": 20.5, "Au": 27.3}}, "ground_state": {"method": "r²SCAN", "program": "our DFT code", "energy_above_hull_meV_per_atom": 36, "magnetic_order": "none"}, "run_times": {"this_property": ["Our DFT code, r²SCAN single point with Bader charges (8 atoms, 864 k-points): 23 s on 4 vCPUs (AMD EPYC)."]}}